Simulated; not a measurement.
{"formula": "YTiO3", "space_group": "Pnma", "property": "quasiparticle band gap", "method": {"name": "G₀W₀ from HSE06, without phonons or spin–orbit coupling, but for the values that name the coupling", "program": "VASP 6.6.1", "known_error": "In our tests on 15 magnetic insulators of 3d metals, G₀W₀ from HSE06 was within 0.45 eV of the measured gap, mostly an optical one, in five of divalent manganese, and 0.8 to 1.8 eV too wide in the others, but in one more, which r²SCAN leaves nearly without a gap, it was 1.1 eV too narrow."}, "notes": ["The d orbitals of Ti are filled as in the ground state, but neither HSE06 nor G₀W₀ has a U.", "The least direct gap is taken within one spin.", "Excitations within a partly filled d shell can absorb light far below this gap.", "VASP gives the quasiparticle levels, in the ground state's magnetic order, and our own scripts extrapolate them in k-points and basis and interpolate them between k-points.", "Coordinates of k are in the reciprocal axes of the conventional cell.", "The remaining notes are on the crystal's structure and ground state.", "r²SCAN+U can choose the wrong magnetic order, or give one to a crystal that really has none.", "A U can give moments to a compound with one d electron that really has none, as it does the metal SrVO₃, and VO₂, whose ions really pair."], "caution": "The crystal's structure or ground state is in some doubt; see the notes after the results.", "structure": {"cell": {"a": 5.725, "b": 7.613, "c": 5.332}, "sites": [["Y", "4c", 0.0749, 0.25, 0.4769], ["Ti", "4a", 0, 0, 0], ["O", "4c", 0.4553, 0.25, 0.625], ["O", "8d", 0.1894, 0.5585, 0.6903]], "relaxed_in": "r²SCAN+U (U = 1.4 eV on Ti)", "starting_structure": "a measured one from the Crystallography Open Database"}, "values": {"band_gap_eV": 2.58, "gap_type": "indirect, but nearly direct", "valence_top_at": "near k = (0.38, 0.37, 0)", "conduction_bottom_at": "Γ", "least_direct_gap_eV": 2.65, "least_direct_gap_at": "Γ", "numerical_error_eV": 0.13, "band_gap_with_spin_orbit_eV": 2.55, "band_gap_in_HSE06_eV": 2.16, "distance_between_the_two_spins'_valence_tops_eV": 3.77, "distance_between_the_two_spins'_conduction_bottoms_eV": 0.27, "quasiparticle_weight_at_valence_top": 0.75, "quasiparticle_weight_at_conduction_bottom": 0.76}, "measured": ["Measured: band gap 1.0 eV (orthorhombic perovskite, Mott gap).", "Measured: band gap 0.6 eV (single crystal, 4 K, absorption onset).", "Measured: band gap 1.0 eV (Mott gap, approximate)."], "ground_state": {"method": "r²SCAN+U", "program": "our DFT code", "energy_above_hull_meV_per_atom": 0, "band_gap_eV": 1.2, "magnetic_order": "ferromagnetic"}, "notes_on_the_results": {"notes": ["Both edges belong to the majority spin.", "The valence top of the majority spin lies 3.77 eV above the other spin's, and the conduction bottom of the majority spin lies 0.27 eV below the other spin's. The two bottoms lie 0.53 eV apart in r²SCAN+U and 0.33 eV apart in HSE06.", "By their charge within the atoms' spheres, at the nearest k-points that were calculated, the states at the top are 68% Ti d and 14% O p, and those at the bottom 73% Ti d. Those at the other spin's bottom are 63% Ti d. In these runs HSE06's own gap is 2.16 eV. The electrons' permittivity ε∞, in the RPA on HSE06's orbitals, is 4.3 on the finest mesh, and 4.0 on the one before. The quasiparticles' weights Z are 0.75 at the top and 0.76 at the bottom.", "Convergence: meshes of 2 and 8 k-points, with the screening and the empty bands cut off at 100 eV, put the two edge states 2.45 eV apart. Extrapolating the mesh changes that by +0.01 eV, and extrapolating the basis by +0.12 eV. These steps are numerical, and only their sum is G₀W₀'s gap. The basis's effect was found by G₀W₀ from r²SCAN+U on a coarse mesh, with cutoffs of up to 360 eV, and carried to these states by a fit on their orbitals. The gap's numerical error is about ±0.13 eV, mostly from the basis. The error of the conduction bottoms' distance is about ±0.12 eV.", "With spin–orbit coupling and the spins along c, the gap is 2.55 eV and the two spins' conduction bottoms lie 0.28 eV apart. The shifts are those of like states in self-consistent r²SCAN+U, at the edges' k-points and others near them in energy. That run has a U of 4 eV, starts from the collinear filling of the d orbitals, and tries no other.", "The remaining notes are on the crystal's structure and ground state.", "Only estimates put some other structures of this formula higher, so one may still be lower. They rest partly on a stored DFT result in our DFT code's r²SCAN+U+rVV10, shifted by a fit to the scale of our DFT code's r²SCAN+U, and partly on a structure that a learned potential relaxed, and DFT didn't."]}, "run_times": {"this_property": ["VASP, G₀W₀@HSE06 quasiparticle energies with ground states in r²SCAN+U and HSE06 (20 atoms, 2 k-points, 608 bands, 100 eV screening cutoff, spin-polarised): 13 min on 16 vCPUs (AMD EPYC).", "VASP, G₀W₀@HSE06 quasiparticle energies with ground states in r²SCAN+U and HSE06 (20 atoms, 2×2×2 k-mesh, 608 bands, 100 eV screening cutoff, spin-polarised): 78 min on 32 vCPUs (Intel Xeon).", "VASP, G₀W₀@r²SCAN+U quasiparticle energies with their ground state (20 atoms, 2 k-points, 608 bands, 100 eV screening cutoff, spin-polarised): 9.2 min on 16 vCPUs (AMD EPYC).", "VASP, G₀W₀@r²SCAN+U quasiparticle energies with their ground state, 2 runs (20 atoms, 2 k-points, spin-polarised): 49 min (2,304 bands, 260 eV screening cutoff) and 1.7 h (3,680 bands, 360 eV screening cutoff) on 32 vCPUs (AMD EPYC).", "VASP, r²SCAN+U band energies with and without spin–orbit coupling, including their ground state (20 atoms, 2 k-points, spin-polarised): 21 min on 16 vCPUs (AMD EPYC).", "Together these used 134 vCPU-hours."]}}